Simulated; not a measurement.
{"formula": "CaBi2Cu2O4Se2", "space_group": "I4/mmm", "property": "plasma frequency and Fermi velocity", "method": {"name": "r²SCAN+rVV10", "program": "The DFT code and BoltzTraP2 26.3.1", "known_error": "In our tests on 28 metals, its plasma frequencies missed the measured ones by 13% in the median and were mostly too high, most of all in the magnets Fe and FeSn, at 1.7 and 2.6 times the measured."}, "notes": ["BoltzTraP2 interpolated the bands from 119 irreducible k-points. The sums over the Fermi surface are at 300 K, without spin–orbit coupling. The plasma frequency is Drude's, unscreened. All electrons are taken to have one mean free path λ, which isn't calculated. Correlations that make electrons heavier are left out.", "The remaining notes are on the crystal's structure and ground state.", "r²SCAN binds monovalent Cu in oxides too weakly against divalent Cu and the metal, by about 0.1 eV for each Cu atom in our test against measurement. So it makes Cu₂O unstable against CuO and Cu, though the real one is stable."], "structure": {"cell": {"a": 3.839, "c": 25.707}, "sites": [["Ca", "2a", 0, 0, 0], ["Bi", "4e", 0, 0, 0.4038], ["Cu", "4d", 0, 0.5, 0.25], ["O", "8g", 0, 0.5, 0.0571], ["Se", "4e", 0, 0, 0.1921]], "relaxed_in": "r²SCAN+rVV10", "starting_structure": "a calculated one from the Alexandria database"}, "values": {"plasma_frequency_eV": 2.65, "rms_fermi_velocity_1e5_m_per_s": 3.16, "resistivity_times_mean_free_path_1e-16_ohm_m2": 24.2, "lowest_plasma_frequency_eV": 1.23, "highest_plasma_frequency_eV": 3.13, "resistivity_times_mean_free_path_along_best_axis_1e-16_ohm_m2": 18.1, "resistivity_times_mean_free_path_along_worst_axis_1e-16_ohm_m2": 74.7}, "ground_state": {"method": "r²SCAN+rVV10", "program": "dft", "energy_above_hull_meV_per_atom": 53, "magnetic_order": "none"}, "notes_on_the_results": {"notes": ["The plasma frequency is 3.13 eV in the ab plane and 1.23 along c, with a root mean square of 2.65. On their own k-mesh, these sums have 0.46 states per eV and atom at the Fermi level.", "The resistivity times λ is 18.1 × 10⁻¹⁶ Ω m² in the ab plane and 74.7 along c, with a harmonic mean of 24.2."]}, "run_times": {"this_property": ["r²SCAN+rVV10 single point with band energies, 3 runs (11 atoms, 256 k-points): from 9 s (bands at 119 k-points) to 19 s (bands at 320 k-points) on 16 vCPUs (AMD EPYC), summing to 39 s.", "BoltzTraP2, band interpolation and Boltzmann transport, 2 runs (11 atoms, 5 bands): 4 s (51 irreducible k-points) and 4 s (119 irreducible k-points) on 4 vCPUs (Intel Xeon).", "Together these used 11 vCPU-minutes."]}}